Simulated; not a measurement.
{"formula": "Ba3MgPtO6", "space_group": "R-3c", "property": "Seebeck coefficient against doping and temperature", "of": {"carriers": "holes"}, "method": {"name": "Boltzmann equation at a constant relaxation time, on r²SCAN's bands with spin–orbit coupling", "program": "The DFT code and BoltzTraP2 26.3.1", "known_error": "In our only tests with gaps over 1 eV in r²SCAN, on three oxides and TiCoSb, whose gaps reach 2.2 eV, it fell short of all 14 measured coefficients, typically by a third."}, "notes": ["BoltzTraP2 interpolated the bands from 31 k-points that symmetry leaves distinct, and misses further points near the edges by about 2 meV.", "Each mass is that of one parabolic band with as many holes and the same conductivity or Seebeck coefficient.", "The values without an axis are for grains of all orientations side by side.", "While one sign of carrier conducts, the coefficient depends on how the relaxation time changes with energy, and not on its length. The second set of values has scattering in proportion to the density of states, which in doped crystals missed measurements by more, nearly always falling short, and sometimes had the wrong sign.", "The highest power factor is sought among the dopings of 10¹⁷ to 10²¹ per cm³ that give the coefficient the carriers' own sign, and leave the Fermi level within 0.5 eV of the gap.", "Doping only moves the Fermi level in the static crystal's bands, which is crude at 10²¹ per cm³. Phonon drag and polarons are left out, and whether the crystal can be so doped or so heated isn't calculated.", "The remaining notes are on the crystal's structure and ground state.", "In our tests on compounds of Rh, Ir, Pd, Pt or Au with oxygen or a halogen, the gap in r²SCAN was typically 30 to 50% narrower than HSE06's, which may itself be too wide.", "With spin–orbit coupling a gap in r²SCAN is usually too narrow, so it needn't be nearer the real one than the gap without."], "caution": "Some of these results are doubtful; see the notes after them.", "structure": {"cell": {"a": 10.156, "c": 11.356}, "sites": [["Ba", "18e", 0.3633, 0, 0.25], ["Mg", "6a", 0, 0, 0.25], ["Pt", "6b", 0, 0, 0], ["O", "36f", 0.0172, 0.1619, 0.3836]], "relaxed_in": "r²SCAN", "starting_structure": "a guess, made by putting other elements into another crystal's structure, and relaxing or resizing it with learned potentials"}, "values": {"net_doping_per_cm3": [1e+18, 1e+19, 1e+20, 1e+21], "seebeck_coefficient_microvolt_per_K": {"300 K": [736, 538, 339, 135], "600 K": [773, 575, 376, 174], "900 K": [796, 598, 399, 198]}, "seebeck_coefficient_with_scattering_by_density_of_states_microvolt_per_K": {"300 K": [721, 523, 324, 122], "600 K": [768, 569, 370, 170], "900 K": [800, 602, 404, 205]}, "seebeck_coefficient_by_axis_microvolt_per_K": {"a": {"300 K": [735, 537, 338, 136], "600 K": [778, 580, 381, 180], "900 K": [801, 602, 404, 202]}, "c": {"300 K": [737, 538, 339, 134], "600 K": [770, 572, 373, 169], "900 K": [793, 595, 397, 195]}}, "conductivity_over_relaxation_time_1e18_per_ohm_m_s": {"300 K": [0.0038, 0.038, 0.38, 3.3], "600 K": [0.0023, 0.023, 0.22, 2.0], "900 K": [0.0016, 0.016, 0.16, 1.4]}, "conductivity_over_relaxation_time_by_axis_1e18_per_ohm_m_s": {"a": {"300 K": [0.0022, 0.022, 0.22, 1.9], "600 K": [0.0013, 0.013, 0.13, 1.2], "900 K": [0.00095, 0.0095, 0.094, 0.86]}, "c": {"300 K": [0.0071, 0.071, 0.7, 6.1], "600 K": [0.0041, 0.041, 0.41, 3.6], "900 K": [0.0028, 0.028, 0.28, 2.5]}}, "fermi_level_below_the_valence_band_top_eV": {"300 K": [-0.18, -0.12, -0.06, 0.01], "600 K": [-0.4, -0.28, -0.16, -0.03], "900 K": [-0.63, -0.45, -0.27, -0.09]}, "conductivity_mass_in_electron_masses": {"300 K": [7.3, 7.3, 7.4, 8.6], "600 K": [12, 12, 13, 14], "900 K": [18, 18, 18, 20]}, "seebeck_mass_in_electron_masses": {"300 K": [6.6, 6.5, 6.4, 5.3], "600 K": [4.4, 4.4, 4.3, 3.8], "900 K": [3.5, 3.5, 3.5, 3.1]}, "highest_power_factor_over_relaxation_time_1e10_W_per_m_K2_s": {"300 K": 7.0, "600 K": 6.1, "900 K": 5.5}, "doping_at_that_power_factor_per_cm3": {"300 K": 5e+20, "600 K": 7e+20, "900 K": 1e+21}, "seebeck_coefficient_at_that_power_factor_microvolt_per_K": {"300 K": 194, "600 K": 201, "900 K": 202}, "gap_of_these_bands_eV": 2.98}, "ground_state": {"method": "r²SCAN", "program": "dft", "energy_above_hull_meV_per_atom": 0, "magnetic_order": "none"}, "notes_on_the_results": {"notes": ["The holes are so heavy that they may hop rather than move in bands, which the calculation assumes.", "The bands have a gap of 2.98 eV, against a gap of 3.09 eV without spin–orbit coupling.", "Within 0.3 eV of their top, the valence bands have maxima at the zone-boundary point k = (0.5, 0.5, 0) (one valley). Here k is in the reciprocal axes of the conventional cell. Valleys with a barrier of under 15 meV between them count as one."]}, "run_times": {"this_property": ["r²SCAN+SOC single point with band energies, 2 runs (22 atoms, 32 k-points): 20 s (bands at 23 k-points) and 42 s (bands at 48 k-points) on 16 vCPUs (AMD EPYC).", "BoltzTraP2, band interpolation and Boltzmann transport (22 atoms, 14 bands, 31 irreducible k-points): 4 s on 4 vCPUs (AMD EPYC).", "BoltzTraP2, band interpolation and search for valleys (22 atoms, 14 bands, 31 irreducible k-points): 2 s on 4 vCPUs (AMD EPYC).", "Together these used 17 vCPU-minutes."]}}